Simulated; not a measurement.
{"formula": "MgGa2O4", "space_group": "Cm", "property": "orbital make-up of the electronic states", "method": {"name": "r²SCAN, with Löwdin's projections of the states", "program": "our DFT code", "known_error": "In our tests on 61 crystals, our DFT code and VASP agreed within 0.05 eV on a centre and 1 point on a share nine times in ten, but another choice of orbitals often changes a share by 10 to 60% of itself, and typically moves a centre by 0.1 eV, or by 0.3 for an early metal's d and 0.7 for a metal's p."}, "notes": ["Our DFT code projects the states on free atoms' orbitals, made orthogonal by Löwdin's method, and our own script averages over energy, so counts and shares are approximate.", "A shell's centre is the mean energy of the middle 80% of its filled states, over all its element's atoms, and its marks are the means around their 10% and 90% points. Its count includes its share of the bonds, so a formally empty shell has one too.", "What a shell has below the lowest energy that is counted, as in the 2s bands of N, O and F, is left out, so its count can be short.", "Energies are from the valence-band top, and states are counted down to −12 eV, or −17 for Ga 4s. A shell may have gaps between its marks, so its centre is a mean and needn't be a level. Weight in a distant band can pull a mark far out, and the centre too.", "The shares of the highest filled and the lowest empty state are means over any states that are degenerate with them. Those within 0.3 eV can differ, since a flatter band nearby can outweigh that state.", "The remaining notes are on the crystal's structure and ground state.", "The gap in r²SCAN is typically 20 to 30% too narrow, by our tests."], "caution": "Some of these results are doubtful; see the notes after them.", "values": {"filled_shells": {"Ga 4s": {"electrons_per_atom": 0.5, "centre_eV": -5.32, "lower_mark_eV": -6.5, "upper_mark_eV": -3.4}, "Ga 4p": {"electrons_per_atom": 0.8, "centre_eV": -3.22, "lower_mark_eV": -5.0, "upper_mark_eV": -1.5}, "O 2p": {"electrons_per_atom": 5.1, "centre_eV": -2.02, "lower_mark_eV": -4.9, "upper_mark_eV": -0.3}}, "shares_within_0.3_eV_of_the_valence_band_top_percent": {"O 2p": 97, "the rest": 3}, "shares_within_0.3_eV_of_the_conduction_band_bottom_percent": {"Ga 4s": 45, "O 2p": 7, "Ga 4p": 5, "the rest": 42}, "shares_of_the_highest_filled_state_percent": {"O 2p": 97, "the rest": 3}, "shares_of_the_lowest_empty_state_percent": {"Ga 4s": 48, "Ga 4p": 3, "O 2p": 3, "the rest": 46}}, "structure": {"cell": {"a": 10.115, "b": 5.895, "c": 14.3, "beta": 90.08}, "sites": [["Mg", "2a", 0, 0, 0], ["Mg", "2a", 0.0052, 0, 0.6243], ["Mg", "2a", 0.1666, 0, 0.1664], ["Mg", "2a", 0.3327, 0, 0.3331], ["Mg", "2a", 0.5007, 0, 0.4984], ["Mg", "2a", 0.8347, 0, 0.834], ["Ga", "2a", 0.327, 0, 0.7068], ["Ga", "2a", 0.3402, 0, 0.9573], ["Ga", "2a", 0.6604, 0, 0.0444], ["Ga", "2a", 0.6666, 0, 0.6616], ["Ga", "2a", 0.6727, 0, 0.2868], ["Ga", "2a", 0.9932, 0, 0.3778], ["Ga", "4b", 0.0827, 0.247, 0.8342], ["Ga", "4b", 0.2487, 0.2527, 0.4985], ["Ga", "4b", 0.4166, 0.2499, 0.1667], ["O", "2a", 0.0073, 0, 0.7627], ["O", "2a", 0.1644, 0, 0.9129], ["O", "2a", 0.1705, 0, 0.4211], ["O", "2a", 0.3293, 0, 0.5766], ["O", "2a", 0.3379, 0, 0.0889], ["O", "2a", 0.4946, 0, 0.2445], ["O", "2a", 0.5077, 0, 0.7509], ["O", "2a", 0.6618, 0, 0.9103], ["O", "2a", 0.67, 0, 0.4177], ["O", "2a", 0.821, 0, 0.5782], ["O", "2a", 0.8381, 0, 0.0871], ["O", "2a", 0.9954, 0, 0.2445], ["O", "4b", 0.075, 0.2413, 0.0868], ["O", "4b", 0.096, 0.2701, 0.5796], ["O", "4b", 0.2417, 0.2641, 0.7504], ["O", "4b", 0.2584, 0.2408, 0.2448], ["O", "4b", 0.4078, 0.2418, 0.4204], ["O", "4b", 0.4242, 0.2568, 0.9131]], "relaxed_in": "r²SCAN", "starting_structure": "a calculated one from the Alexandria database"}, "ground_state": {"method": "r²SCAN", "program": "our DFT code", "energy_above_hull_meV_per_atom": 12, "magnetic_order": "none"}, "notes_on_the_results": {"notes": ["The rest of the states lies in shells that aren't named, such as most elements' outer s, or in no orbital, as between the atoms. At the conduction-band bottom it is so large that the named shells are a poor description. Most metals' empty p shells aren't projected on, so their neighbours' counts and shares take in part of that weight.", "The remaining notes are on the crystal's structure and ground state.", "The crystal lies 12 meV per atom above another structure of this formula, one from OQMD in space group P4_122."]}, "run_times": {"this_property": ["Our DFT code, r²SCAN single point with density of states (42 atoms, 75 k-points, 484-point k-mesh for the density of states): 3.4 min on 16 vCPUs (AMD EPYC)."]}}